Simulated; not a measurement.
{"formula": "(NH4)2NbCl6", "space_group": "Fm-3m", "property": "electric field gradients and quadrupole couplings", "method": {"name": "r²SCAN+rVV10", "program": "dft", "known_error": "In our tests on 74 crystals, none a known magnet or with a U, 83 quadrupole couplings lay typically 10% from the measured ones, but small ones can be far off, and in four salts with nearly degenerate d orbitals Fe's Mössbauer splittings were mostly 1.6 to 3 times too large."}, "notes": ["The gradients are for atoms at rest. Vzz is the tensor's principal value of largest size. A coupling is the size of eQVzz/h, for the isotope's tabulated quadrupole moment Q (Stone, IAEA, INDC(NDS)-0833, 2021).", "The gradients are those of the magnetic state, whose order, uneven filling of the orbitals or slight distortion can give a site a gradient or an asymmetry that the structure's symmetry forbids. Where it makes a site's atoms differ, the largest is given. An NQR line leaves out the hyperfine field of that order, which would split it.", "Our tests had no ²H, and no ¹⁴N in a molecule. Where water or a CH₃, NH₃ or NH₄ group turns, a measured coupling is an average, and can be far smaller.", "The remaining notes are on the crystal's structure and ground state.", "Without a U, the gap in r²SCAN+rVV10 of a compound with moments on an open d shell can be several times too narrow.", "r²SCAN+rVV10 can choose the wrong magnetic order, or give one to a crystal that really has none."], "caution": "The crystal's structure or ground state is in some doubt; see the notes after the results.", "values": {"sites": {"N": {"Vzz_1e21_V_per_m2": -0.06, "asymmetry": 0.0, "isotope": "14N", "quadrupole_coupling_size_MHz": 0.03, "highest_NQR_line_MHz": 0.022}, "H": {"Vzz_1e21_V_per_m2": 3.1, "asymmetry": 0.0, "isotope": "2H", "quadrupole_coupling_size_MHz": 0.214, "highest_NQR_line_MHz": 0.161}, "Nb": {"Vzz_1e21_V_per_m2": -14.0, "asymmetry": 0.0, "isotope": "93Nb", "quadrupole_coupling_size_MHz": 109, "highest_NQR_line_MHz": 18.1}, "Cl": {"Vzz_1e21_V_per_m2": 6.57, "asymmetry": 0.42, "Vzz_axis": "along ⟨100⟩ (towards a neighbouring Nb)", "isotope": "35Cl", "quadrupole_coupling_size_MHz": 13.0, "highest_NQR_line_MHz": 6.68}}}, "structure": {"cell": {"a": 9.859}, "sites": [["N", "8c", 0.25, 0.25, 0.25], ["H", "32f", 0.3101, 0.3101, 0.3101], ["Nb", "4a", 0, 0, 0], ["Cl", "24e", 0.2453, 0, 0]], "relaxed_in": "r²SCAN+rVV10", "starting_structure": "a calculated one, made by putting other elements into a structure from the Materials Project or the Crystallography Open Database and relaxing it with the learned potential PET-OMat"}, "ground_state": {"method": "r²SCAN+rVV10", "program": "dft", "energy_above_hull_meV_per_atom": 0, "magnetic_order": "ferromagnetic"}, "notes_on_the_results": {"notes": ["By Löwdin's projections, Cl's p orbital along the axis of Vzz holds 1.74 electrons, and the two across it 1.88 each on average. These counts move charge from anions to cations, so they compare only between sites with like neighbours, and to about 0.03 electron. In our tests an imbalance of under 0.2 electron followed the gradient poorly.", "The remaining notes are on the crystal's structure and ground state.", "A distortion to a lower symmetry strains the crystal by up to 1.1% and shifts atoms by up to 0.03 Å, which is averaged out in the structure that is given."]}, "run_times": {"this_property": ["r²SCAN+rVV10 single point with electric field gradients (17 atoms, 196 k-points, spin-polarised): 18 s on 16 vCPUs (Intel Xeon).", "r²SCAN+rVV10 single point (17 atoms, 196 k-points, spin-polarised): 25 s on 16 vCPUs (Intel Xeon).", "Together these used 11 vCPU-minutes."]}}